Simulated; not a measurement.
{"property": "migration barrier, by several methods", "host": "Y2O3", "host_structure": "bixbyite", "defect": "interstitial As", "charge": 3, "unpaired_electrons": 0, "definition": "The highest point of the lowest path that was found on which the guest can travel without end in at least one direction, counted from the defect's lowest form (a form is a relaxed local minimum), at a fixed charge and spin. As for diffusion in equilibrium, the path needn't pass through that form, though a guest that starts there has to get out of it first. The guest may take a host atom's site while that atom stays beside it (within 3.3 Å for the lowest form, unless the path has a lower one, and about 4.7 Å on the way, or 0.3 Å more in the larger cell). It leaves out the energy to form the defect, and any trapping at others. That path is r²SCAN's, for travel in all three dimensions. A rough first look in r²SCAN tried the charges +5, +3, +1 and −1. This one was taken as the lowest of those over part of the gap. It needn't be the stable one at a given Fermi level.", "in_every_method": "The structures are r²SCAN's, in fixed supercells on the host's r²SCAN lattice, and the other methods' values are at those. A method shares the doubts of those that it builds on. There is no zero-point, thermal or spin–orbit term, and the two functionals have no added dispersion term. The values are for supercells with no spin polarisation, and a state with opposite moments on two parts of the defect can be lower. A charged cell has a uniform background, and no correction, which would nearly cancel in a barrier.", "check_against_measurements": "The only measured barriers of interstitials in oxides were of H, Li and He in TiO₂, SnO₂ and In₂O₃. The methods agreed far better with each other than with those. The search can miss a lower form or path, which no later method would mend, and a measured barrier can include trapping or be along a harder direction.", "methods": [{"method": "r²SCAN", "program": "dft", "how": "Plane-wave PAW DFT, on the host's r²SCAN lattice, with the supercell fixed and all atoms free. Forms were relaxed from many starts and joined by climbing-image elastic bands, in r²SCAN at 420 eV, in 80 sites with one mean-value k-point. The search then went on from its low forms and hops in 320 sites with the Γ point. In all it took 168 relaxations and 119 bands in r²SCAN. r²SCAN's barrier is from single points on the deciding structures, at 520 eV with one mean-value k-point. Those runs were made earlier, and aren't among the times below.", "known_error": "It missed 5 measured barriers in oxides by 0.42 eV on average (at worst 1.16 too low).", "barrier_eV": 2.0}, {"method": "HSE06", "program": "dft", "how": "r²SCAN's value, plus the change from r²SCAN to HSE06 in self-consistent single points, in 80 sites at 520 eV with one mean-value k-point.", "known_error": "It missed 5 measured barriers in oxides by 0.44 eV on average (at worst 1.17 too low).", "barrier_eV": 2.08}, {"method": "RPA+ on r²SCAN's orbitals", "program": "dft", "how": "r²SCAN's value, plus the change from r²SCAN to exact exchange with random-phase correlation and a local short-range correction, evaluated once on r²SCAN's orbitals. That is for the whole cell of 80 sites at 500 eV, without the cores' correlation, at the one k-point (½, ½, 0).", "known_error": "It missed 5 measured barriers in oxides by 0.47 eV on average (at worst 1.16 too low). Another k-point moved its change by up to 0.24 eV in a test with a small gap, and by 0.03 or less in four others.", "barrier_eV": 2.12, "each_run_with_its_scf": ["18.5 minutes on 32 vCPUs, with 22 GiB", "18.6 minutes on 32 vCPUs, with 22 GiB"]}, {"method": "RPA+ on HSE06's orbitals", "program": "dft", "how": "HSE06's value, plus the change from HSE06 to exact exchange with random-phase correlation and a local short-range correction, evaluated once on HSE06's orbitals. That is for the whole cell of 80 sites at 500 eV, without the cores' correlation, at the one k-point (½, ½, 0).", "known_error": "It missed 5 measured barriers in oxides by 0.47 eV on average (at worst 1.16 too low). Other k-points moved its change by up to 0.05 eV in five hops in Si and Ge.", "barrier_eV": 2.14, "each_run_with_its_scf": ["21.0 minutes on 32 vCPUs, with 25 GiB", "22.6 minutes on 32 vCPUs, with 25 GiB"]}, {"method": "CCSD(T) embedded in RPA+", "program": "dft", "how": "The value in RPA+ on HSE06's orbitals, plus the change when coupled cluster with singles, doubles and perturbative triples replaces it for 60 electrons on and around 1 As, 4 O and 2 Y, in the same cell and at the same k-point. It keeps about 8 to 11 virtual natural orbitals for each occupied one, with an MP2 correction for more. The rest of the crystal stays in RPA+.", "known_error": "It missed 5 measured barriers in oxides by 0.46 eV on average (at worst 1.13 too low). A larger region or more virtual orbitals moved it by up to 0.03 eV in five simple closed-shell hops.", "barrier_eV": 2.14, "each_run_with_its_scf_and_rpa": ["51.1 minutes on 32 vCPUs, with 41 GiB", "65.0 minutes on 32 vCPUs, with 41 GiB"]}], "warnings_in_those_runs": {"correlation_precision": "With these settings, the correlated method runs partly below double precision."}, "structures": {"about": "r²SCAN's places in the smaller cell, in Å, of the atoms near the change, at the minimum and then at the saddle, where like atoms are paired by nearness. The saddle needn't lie beside the minimum, so the arrows needn't show a single hop, and an atom's periodic image may be nearer to the guest than the place that is shown. A star marks CCSD(T)'s region.", "unit_cell_ang": [[10.609, 0.0, 0.0], [0.0, 10.609, 0.0], [0.0, 0.0, 10.609]], "supercell_ang": [[0.0, 10.609, 0.0], [10.609, 0.0, 0.0], [0.0, 0.0, -10.609]], "atoms": ["As* 0.00 0.00 0.00 → -0.32 -0.97 0.96", "O* 0.14 -0.20 1.77 → 0.61 -1.10 2.41", "O* 0.37 -2.86 0.02 → 0.24 -2.41 0.17", "O* -1.78 -0.14 -0.20 → -2.16 -0.30 -0.51", "O* 0.20 1.78 -0.14 → 0.35 2.13 -0.30", "Y* 2.08 -1.72 0.98 → 2.43 -1.70 1.10", "Y* -1.11 -1.31 3.74 → -1.12 -1.38 3.94", "Y -1.61 1.61 1.61 → -1.31 1.51 1.06", "Y 1.66 1.09 3.35 → 1.68 1.03 3.41", "O -2.64 -0.06 2.52 → -2.31 -0.06 2.38", "O 0.44 -0.05 4.83 → 0.44 -0.03 4.96", "O 3.16 -0.37 2.50 → 3.31 -0.34 2.57", "O 0.06 2.52 2.64 → 0.04 2.36 2.56", "Y -0.98 -2.08 -1.72 → -1.19 -1.92 -1.83", "Y 1.72 0.98 -2.08 → 1.59 1.04 -1.92", "O 2.87 0.03 -0.37 → 2.76 -0.01 -0.30", "O -0.02 -0.37 -2.87 → -0.02 -0.32 -2.79", "O -2.07 -2.94 2.52 → -2.02 -2.87 2.46", "Y -3.35 -1.66 1.08 → -3.42 -1.63 1.00", "O -0.01 -2.90 4.84 → 0.02 -2.93 4.95", "O 2.79 -3.24 2.41 → 2.91 -3.33 2.46"]}, "run_times": ["r²SCAN single point, in the DFT code, 2 runs (81 atoms): 9 s each on 16 vCPUs (AMD EPYC).", "HSE06 single point, in the DFT code, 2 runs (81 atoms): 43 to 50 s each on 16 vCPUs (AMD EPYC).", "RPA+ single point on r²SCAN's orbitals, in the DFT code, 2 runs (81 atoms): 1,109 to 1,115 s each on 32 vCPUs (AMD EPYC).", "RPA+ single point on HSE06's orbitals, in the DFT code, 2 runs (81 atoms): 1,261 to 1,355 s each on 32 vCPUs (AMD EPYC).", "CCSD(T) within RPA+ single point on HSE06's orbitals, in the DFT code, 2 runs (81 atoms): 3,071 to 3,902 s each on 32 vCPUs (AMD EPYC)."]}